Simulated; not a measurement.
{"formula": "RbPu3F10", "space_group": "C2/m", "property": "magnetic ground state among collinear orders", "method": {"name": "r²SCAN+U (U = 1 eV on Pu)", "program": "dft", "known_error": "Our tests don't give its error for the magnetic order of a compound of Np or Pu, and it can choose the wrong order, or give one to a crystal that really has none."}, "notes": ["The moments are spins alone, and a site's is that within a sphere whose radius is about 0.4 of its atom's shortest bond.", "A label such as Pu2 counts that element's sites, in the structure's order.", "The values with spin–orbit coupling rest on a further run, with no atom moved and the spins started along c. All the others leave it out. A small change in an actinide's spin doesn't show that the coupling matters little.", "The moments on plutonium are the spins alone, without the orbital moment, which opposes the spin and is usually as large or larger. The real moments on plutonium, and their order, may be quite different, or they may vanish. With five 5f electrons plutonium's real moment is about 1 μB at most, and with six it is zero, so a larger spin here doesn't mean a larger real moment.", "With spin–orbit coupling a gap in r²SCAN+U is usually too narrow, so it needn't be nearer the real one than the gap without."], "caution": "Some of these results are doubtful; see the notes after them.", "structure": {"cell": {"a": 14.866, "b": 8.58, "c": 8.595, "beta": 125.19}, "sites": [["Rb", "4i", 0.2489, 0, 0.2514], ["Pu", "4i", 0.2388, 0, 0.724], ["Pu", "8j", 0.0082, 0.2401, 0.7486], ["F", "4g", 0, 0.1686, 0], ["F", "4i", 0.1081, 0, 0.3804], ["F", "4i", 0.113, 0, 0.8392], ["F", "4i", 0.4949, 0, 0.6641], ["F", "8j", 0.1116, 0.2242, 0.609], ["F", "8j", 0.1649, 0.3272, 0.3304], ["F", "8j", 0.1705, 0.3374, 0.006]], "relaxed_in": "r²SCAN+U (U = 1 eV on Pu)", "starting_structure": "a calculated one from the Alexandria database"}, "values": {"magnetic_order": "ferromagnetic", "kind_of_order_is_decided_in_this_method": false, "net_moment_μB_per_formula_unit": 15.0, "magnetisation_T": 0.78, "site_moments_μB": {"Pu2": 4.39, "Pu1": 4.39}, "with_spin_orbit": {"sizes_of_spin_moments_μB": {"Pu": 4.24}, "net_spin_moment_μB_per_formula_unit": 14.55}, "without_it_on_the_same_k_points": {"sizes_of_spin_moments_μB": {"Pu": 4.39}, "net_spin_moment_μB_per_formula_unit": 15.0}, "list_of_orders": [{"order": "spins opposed in none of the Pu1–Pu2 pairs at 4.11 Å, none at 4.13 Å, half of the Pu2–Pu2 pairs at 4.46 Å and half of the Pu1–Pu2 pairs at 4.48 Å", "energy_meV_per_magnetic_atom": -0.1}, {"order": "spins opposed in none of the Pu1–Pu2 pairs at 4.11 Å, all at 4.13 Å, none of the Pu2–Pu2 pairs at 4.46 Å and none of the Pu1–Pu2 pairs at 4.48 Å", "energy_meV_per_magnetic_atom": -0.1}, {"order": "parallel spins", "energy_meV_per_magnetic_atom": 0}]}, "ground_state": {"method": "r²SCAN+U", "program": "dft", "energy_above_hull_meV_per_atom": 41}, "notes_on_the_results": {"notes": ["By their coarse meshes of k-points, the list's energies can be several meV off.", "The lowest orders that were compared lie within 1 meV per magnetic atom of each other, so in this method the crystal would order only below about 10 K, if at all, unless other pairs of spins couple more strongly.", "The crystal's relaxation began in space group Fm-3m with 28 atoms in the primitive cell, and didn't keep that symmetry.", "The magnetic order is undecided, since the lowest states are too close to rank with confidence. One of them has opposed spins and no net moment, and the values are for another. The pairs that F bridges at over 140° are Pu–F–Pu at 4.47 Å (148 to 149°).", "This is the lowest state found from 27 collinear starts. The list's distances and energies, per Pu, are from rougher runs with fewer k-points, on the structure relaxed from parallel spins. With the full k-points, and relaxed only where that promised a gain, the best other state lies 0.1 meV per Pu higher. In the rougher runs, an opposed order at +1.1 meV per Pu has a gap in r²SCAN+U that is 0.07 eV wider than parallel spins'. The list leaves out further states, from 0.0 up.", "The electrons with a U may settle in several states, and this is the lowest that a search found in this cell. The orbitals with a U have less symmetry than the starting structure, and the atoms were free to follow. An order of f orbitals can distort a crystal far more here than it really does. A run that starts from free atoms' orbitals, with high parallel spins, ends instead in another insulating state. That lies 114 meV per atom above the lowest state that a search of the orbitals finds, with both on a starting guess that a learned potential had relaxed and DFT hadn't."]}}